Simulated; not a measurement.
{"fragment": "RhCp", "formula": "RhC5H5", "abbreviations": {"Cp": "cyclopentadienyl, C5H5"}, "face": "MnP-type RhSi(011)", "about": "Part of a network of reactions for the thermal atomic layer deposition of RhSi on itself. The slab was cut from the crystal at rev-vdW-DF2's lattice (a = 5.570, b = 3.107, c = 6.393 Å), and is 7.0 Å thick, with its lowest 50% of atoms held and Si outermost. In rev-vdW-DF2 it had the lowest surface energy of 38 endings of 9 low-index faces that aren't polar, each in its smallest cell, at chemical potentials midway between those of the film's equilibria with its two neighbouring solids. In rev-vdW-DF2's tests of this slab with Cl, CO and an adatom, a finer k-mesh than the energies' moved an energy of adsorption by up to 0.02 eV (1.2%), and more held layers by 0.05 eV (3.8%), where the percentages are of those energies' mean size. The film is taken to be this form of the crystal, though it may grow in another, or be amorphous.", "method": "Plane-wave PAW DFT. rev-vdW-DF2 made the structures and vibrations, from starts that learned potentials proposed, and r²SCAN+rVV10, optB88-vdW and RPBE are single points on those structures. optB88-vdW is close kin to rev-vdW-DF2, so their agreement shows little, and RPBE has no dispersion, so it binds large fragments too weakly. A star marks what is adsorbed. Each fragment is alone in its cell on a clean face, where a film that grows is crowded and rough. Energies are electronic, with no zero-point energy unless they say so. The slab is Rh48Si48, with its lowest 48 atoms held, in a cell of 1.58 nm² by 25 Å, with a dipole correction. Its k-mesh is 2×2 shifted for structures and 2×2 shifted for energies, which are extrapolated from a Gaussian smearing of 0.2 eV. Each energy had a search for lower electronic states. rev-vdW-DF2's also tested for a magnet, and the other methods have spin only where it found one. Free molecules and solids were relaxed in rev-vdW-DF2 too, in cells and meshes of their own, and each method has one cutoff for them and the slab. Atoms count as bonded within 1.22 times the sum of their covalent radii plus 0.1 Å, and hollows of different stacking aren't told apart. Wavenumbers are with the slab held still, so by the reduced mass the stretch of a bond to one of its atoms is too low, by up to about half where that atom is much the lighter.", "search": "The learned potential PET-MAD relaxed 112 starts, which were made by docking it at random sites. It then tried 96 changes to the lowest. Another learned potential relaxed 144 more starts. DFT relaxed 5 of the proposed structures.", "known_errors": ["Against 9 binding energies of H, O and small molecules on Ru, Rh and Ir, derived from measurements, the mean absolute error was 0.33 eV (29% of the mean size) in rev-vdW-DF2, 0.49 (43%) in r²SCAN+rVV10, 0.33 (29%) in optB88-vdW and 0.29 (25%) in RPBE. In rev-vdW-DF2, all of them were too strong. RPBE's error is mostly that of NH₃ and two alkanes, which it binds too weakly or not at all. In rev-vdW-DF2, 7 differences between them of over 0.2 eV (0.61 on average) were 25% off, and 100% had the right sign. So rev-vdW-DF2 missed our pass mark (0.2 eV and 25%, with differences under 50% off and 85% right in sign). Trends between faces are barely tested. No measured case had a halogen, a precursor or a large ligand, or was on Mo or a compound.", "In all 26 whole reactions that were checked against tabulated enthalpies (of metal halides, carbonyls and RuO₄), all four methods put the way from the gaseous precursor to the film too far uphill, by a mean 1.6 to 1.9 eV a molecule (47% to 57% of the mean size). Their spread doesn't show this error, and how it's shared among the steps is unknown.", "A random 75 early fragments were searched again, about three times as hard and from another seed. In rev-vdW-DF2 that found a state over 0.1 eV lower (3% of a mean formation energy) in 6 of them, by at most 0.8 eV. The larger ones among them had had about 50 to 65 starts on PET-MAD, where later ones have 112."], "formation_energy_eV": {"reaction": "Rh(solid) + 5 CH4(g) → Rh(Cp)* + 7.5 H2(g)", "rev-vdW-DF2": 4.45, "r²SCAN+rVV10": 4.95, "optB88-vdW": 4.45, "RPBE": 5.38, "range": "0.93 eV, 19% of their mean size (0.50 eV without RPBE)", "signs": "agree"}, "in_rev-vdW-DF2": {"bonded": "Rh to 2 Rh and 2 Si", "bonds_to_the_slab_Å": {"Rh1–Si(s)": [2.33, 2.34], "Rh1–Rh(s)": [2.77, 2.83]}, "own_bonds_Å": {"Rh1–C2": 2.22, "Rh1–C4": 2.22, "C2–C4": 1.44, "Rh1–C6": 2.24, "C4–C6": 1.43, "Rh1–C8": 2.24, "C6–C8": 1.43, "Rh1–C10": 2.25, "C2–C10": 1.43, "C8–C10": 1.43}, "bader_charge_e": -0.23, "bader_charges_e": {"Rh1": -0.18, "C2": -0.08, "C4": -0.08, "C6": -0.08, "C8": -0.08, "C10": -0.08}, "work_function_eV": {"clean": 4.84, "with_it": 4.32}, "d_band_centre_of_the_bonded_atoms_when_clean_eV": -2.07, "largest_move_of_a_slab_atom_Å": 0.19, "wavenumbers_cm-1": "36 44 56 116 150 153 315 331 339 561 564 784 802 804 805 808 877 881 987 990 1038 1039 1096 1244 1325 1326 1398 1401 3136 3138 3150 3151 3160", "poses_and_their_eV_above_it_on_the_structures_mesh": [["Rh to 2 Rh and 2 Si", 0.0], ["Rh to 4 Rh and 2 Si", 0.09]], "structure_Å": "Rh1 0.00 0.00 1.62; C2 -0.37 1.39 3.31; H3 -0.55 2.46 3.18; C4 -1.38 0.37 3.32; H5 -2.45 0.53 3.19; C6 -0.73 -0.89 3.54; H7 -1.22 -1.86 3.62; C8 0.68 -0.65 3.65; H9 1.44 -1.40 3.82; C10 0.90 0.76 3.54; H11 1.86 1.27 3.60; Rh(s) -0.77 0.75 -0.93; Rh(s) 1.19 -1.22 -0.63; Si(s) 1.44 1.10 0.15; Si(s) -1.06 -1.49 0.18"}, "run_times": ["a search for a fragment's poses with the learned potential PET-MAD (107 atoms): 421 s on 16 vCPUs (AMD EPYC).", "relaxations with a learned potential, and not DFT (107 atoms): 14 s on one shared H100.", "rev-vdW-DF2 relaxation of a slab, 6 runs (96 to 107 atoms): 34 to 668 s each on 16 vCPUs (AMD EPYC).", "rev-vdW-DF2 single point on a slab, with a search for lower electronic states, 4 runs (96 to 107 atoms): 30 to 437 s each on 16 vCPUs (AMD EPYC).", "r²SCAN+rVV10 single point on a slab, with a search for lower electronic states, 2 runs (96 to 107 atoms): 130 to 138 s each on 16 vCPUs (AMD EPYC).", "optB88-vdW single point on a slab, with a search for lower electronic states, 2 runs (96 to 107 atoms): 26 to 34 s each on 16 vCPUs (AMD EPYC).", "RPBE single point on a slab, with a search for lower electronic states, 2 runs (96 to 107 atoms): 19 to 28 s each on 16 vCPUs (AMD EPYC).", "rev-vdW-DF2 force constants of an adsorbate by finite differences in the DFT code, 2 runs (107 atoms): 742 to 1,327 s each on 16 vCPUs (AMD EPYC)."]}